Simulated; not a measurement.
{"formula": "CsRbThCl6", "space_group": "P-31c", "property": "relaxed structure and formation energy", "method": {"name": "r²SCAN+rVV10", "program": "our DFT code"}, "notes": ["The values with spin–orbit coupling rest on a further run, with no atom moved. All the others leave it out. In our tests on ThN and ThTe, the coupling raised the formation energy by 0.01 eV per atom in our DFT code, but by 0.06 and 0.03 in VASP.", "The hull is built from a list of measured and predicted phases of these elements, in the same method. Most of those were relaxed by a learned potential and then loosely by DFT, which in a few left the potential's cell as it was.", "In our tests the cohesive energies of Th to Cm missed by up to 1 eV per atom.", "The formation energy is relative to bcc Cs, bcc Rb, fcc Th and Cl₂ molecules.", "Our list of phases has no other structure of this formula, so none was compared.", "Thorium has no stable isotope, so this crystal is radioactive.", "The gap of a halide in r²SCAN+rVV10 is typically 25 to 35% too narrow, by our tests."], "values": {"formation_energy_eV_per_atom": -2.466, "energy_above_hull_meV_per_atom": 87, "cohesive_energy_eV_per_atom": 4.23, "band_gap_eV": 5.3, "gap_is_direct": true, "least_direct_gap_eV": 5.3, "density_g_per_cm3": 3.14, "volume_Å3_per_atom": 39.03, "magnetic_order": "none", "formation_energy_with_spin_orbit_eV_per_atom": -2.466, "band_gap_with_spin_orbit_eV": 5.23, "least_direct_gap_with_spin_orbit_eV": 5.23, "dimensions_of_bonding": 3, "is_polar": false, "nearest_neighbours_Å": {"Th–Cl": 2.69, "Rb–Cl": 3.29, "Cs–Cl": 3.42}, "neighbours": {"Cs": "6 Cl at 3.42 Å [CsCl₆ octahedron, angles 79 to 101°]", "Rb": "6 Cl at 3.29 Å", "Th": "6 Cl at 2.69 Å [ThCl₆ octahedron]", "Cl": "1 Th at 2.69 Å, 1 Rb at 3.29 Å and 1 Cs at 3.42 Å"}, "lowest_mixture_of_other_formulas": [{"formula": "Cs2ThCl6", "space_group": "Cmcm", "share_of_atoms": 0.5, "formation_energy_eV_per_atom": -2.572, "structure_is_from": "our own calculations"}, {"formula": "Rb2ThCl6", "space_group": "C2/c", "share_of_atoms": 0.5, "formation_energy_eV_per_atom": -2.536, "structure_is_by_analogy": true}], "energy_above_that_mixture_meV_per_atom": 87}, "structure": {"cell": {"a": 8.142, "c": 12.237}, "sites": [["Cs", "2b", 0, 0, 0], ["Rb", "2c", "1/3", "2/3", 0.25], ["Th", "2d", "2/3", "1/3", 0.25], ["Cl", "12i", 0.0539, 0.3991, 0.6266]], "relaxed_in": "r²SCAN+rVV10", "before_relaxation": {"source": "a calculated one from the Alexandria database", "space_group": "P-31c", "cell": {"a": 8.161, "c": 13.654}, "sites": [["Cs", "2b", 0, 0, 0], ["Rb", "2c", "1/3", "2/3", 0.25], ["Th", "2d", "2/3", "1/3", 0.25], ["Cl", "12i", 0.0577, 0.3967, 0.638]]}}, "notes_on_the_results": {"notes": ["DFT reaches this structure both by itself and after a learned potential has taken the relaxation's first steps. No distortion of lower symmetry was looked for, except any that an order of spins or orbitals brings, so the crystal may be unstable against one.", "No moments survive from a start with parallel spins.", "The band gap is direct, at a point near k = (0.67, −0.33, 0.34). The conduction bands are as low at M, to within 0.01 eV. Here k is in the reciprocal axes of the conventional cell."], "on_the_method": {"known_error": "On compounds with a large volume per atom in our tests, it missed measured formation enthalpies by 0.06 eV per atom and volumes by 1.7% on average. Its competing phases and elements may have used any of our builds. Put on one zero, their energies agreed within 0.13 meV per atom in nine of ten, but about one magnetic run in fifty ended in another state."}}, "run_times": {"relaxation_and_ground_state": ["The learned potential PET-MAD, first guess at the structure, which DFT may not use (18 atoms): 19 s on 4 vCPUs (AMD EPYC).", "Our DFT code, r²SCAN+rVV10 single point, 3 runs (18 atoms): from 18 s (12 k-points) to 54 s (18 k-points, spin-polarised) on 4 vCPUs (Intel Xeon), summing to 2.0 min.", "Our DFT code, r²SCAN+rVV10 relaxation, 4 runs (18 atoms): from 4 s (12 k-points, 2 steps) to 40 s (12 k-points, 5 steps) on 16 vCPUs, summing to 68 s.", "Our DFT code, r²SCAN+rVV10 single point with band energies, 2 runs (18 atoms, 18 k-points): 10 s (bands at 24 k-points) and 11 s (bands at 34 k-points) on 16 vCPUs (AMD EPYC).", "Our DFT code, r²SCAN+rVV10+SOC single point with band energies (18 atoms, 12 k-points, bands at 10 k-points): 23 s on 16 vCPUs (Intel Xeon).", "Together these used 39 vCPU-minutes."]}}